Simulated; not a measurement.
{"formula": "K3CaV2O8", "space_group": "C2/m", "property": "band gap", "method": {"name": "HSE06, without phonons or spin–orbit coupling", "program": "dft", "known_error": "We have no test on such magnets, and in our tests on 44 magnetic insulators of 3d metals HSE06 missed the measured gap by 0.7 eV on average."}, "notes": ["Whether the gap is direct is judged in the zone of the magnetic cell, which is twice as large as the crystal's primitive cell and folds its bands.", "The remaining notes are on the crystal's structure and ground state.", "r²SCAN can choose the wrong magnetic order, or give one to a crystal that really has none."], "caution": "The crystal's structure or ground state is in some doubt; see the notes after the results.", "values": {"band_gap_eV": 2.57, "gap_type": "direct", "least_direct_gap_eV": 2.57, "sizes_of_the_largest_moments_within_atomic_spheres_μB": {"O": 0.41}}, "structure": {"cell": {"a": 10.201, "b": 5.901, "c": 7.507, "beta": 96.76}, "sites": [["K", "2a", 0, 0, 0], ["K", "4i", 0.3298, 0, 0.3258], ["Ca", "2c", 0, 0, 0.5], ["V", "4i", 0.3466, 0, 0.7687], ["O", "4i", 0.1796, 0, 0.7277], ["O", "4i", 0.3901, 0, 0.0008], ["O", "8j", 0.0951, 0.2653, 0.3283]], "relaxed_in": "r²SCAN", "starting_structure": "a calculated one from the Alexandria database"}, "ground_state": {"method": "r²SCAN", "program": "dft", "energy_above_hull_meV_per_atom": 50, "band_gap_eV": 1.45, "magnetic_order": "antiferromagnetic", "kind_of_order_is_decided_in_this_method": false}, "notes_on_the_results": {"notes": ["The remaining notes are on the crystal's structure and ground state.", "The crystal's relaxation began in space group P-3m1 with 14 atoms in the primitive cell, and didn't keep that symmetry.", "The magnetic order is undecided, since the lowest states are too close to rank with confidence.", "The gap depends on the order: in r²SCAN and on the same k-points, another state, with a net moment of 1.0 μB per formula unit, has a gap that is 0.18 eV narrower.", "Against the structure on which the magnetic orders were first compared, the lowest one's relaxation strains the crystal by up to 7.1% and shifts atoms by up to 0.59 Å."]}, "run_times": {"this_property": ["HSE06 single point with band energies (28 atoms, 24 k-points, bands at 3 k-points, spin-polarised): 83 s on 16 vCPUs (Intel Xeon)."]}}